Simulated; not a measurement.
{"molecule": "RuF3(OH)", "what": "How trifluoro(hydroxo)ruthenium ionises, takes up an electron and breaks into ions, in the gas", "formula": "HF3ORu", "ligands": {"OH": "hydroxo"}, "about": "Each species is calculated as one molecule in vacuum, in its lowest form found. Molecules are chosen to fill series, and some have never been made.", "series": ["The ions of MF3(OH), in the gas", "The ions of RuF3X, in the gas", "The ions of RuFₙ(OH), in the gas", "The ions of RuF₄₋ₙ(OH)ₙ, in the gas", "Ions by the loss of F from MF3(OH), in the gas", "Ions by the loss of F from RuF3X, in the gas", "Ions by the loss of F from RuFₙ(OH), in the gas", "Ions by the loss of OH from MF3(OH), in the gas", "Ions by the loss of X from RuF3X, in the gas", "Ions by the loss of OH from RuFₙ(OH), in the gas"], "method": {"program": "PySCF 2.15.1, with density fitting. Our own code converges most of its orbitals, by direct minimisation, moves the atoms, and does some of its sums in a faster order.", "structures": "Relaxed in ωB97X-D3(BJ) and def2-TZVP (def2-SVP on C and H past 12 atoms), with core potentials beyond Kr, and with diffuse s and p functions for an anion. Differences of its forces gave the harmonic vibrations. Hirshfeld's charges and spins rest on spherical, spin-restricted Hartree–Fock atoms in their ground configurations, with fractional fillings.", "search": "A neutral's shapes, conformers and spins were searched with the learned potential OrbMol-v2, and then with DFT. Each ion was relaxed in its likely spins, first in def2-SVP, from the neutral's structure, from forms that the potential proposed and, with up to 8 atoms, from stretched and bent ones. It's the lowest form that any start reached, even if its bonds changed. Other isomers weren't searched for, and may lie lower.", "energies": "Differences of single points on those structures, with all electrons and scalar relativity (X2C), in x2c-TZVPPall with diffuse s, p and d functions (on H, x2c-TZVPall with a diffuse s). Each electronic state is the lowest found in ωB97X-D3(BJ), and the other methods start from it. Open shells are unrestricted, and so is a singlet where that was found to lower it. The main method is ωB97M-V, whose VV10 term is added after convergence, and B2GP-PLYP is a double hybrid. Each species has the spin that is lowest in ωB97M-V, unless all three other functionals put another lower. PBE0, and r²SCAN more so, tend to spread a hole or an extra electron too widely, which makes such ions too stable. An anion counts only if it holds its electron, in ωB97M-V and at its own structure, since the energy of one that doesn't depends on the basis.", "CCSD(T)": "On BHandHLYP's determinant of the same state, in x2c-QZVPPall with diffuse s to f functions (on H, x2c-TZVPPall with diffuse s and p). The empty orbitals are cut to the natural ones with fillings over about 10⁻⁴, and MP2 adds the rest. The valence is correlated, with the outer core of groups 1 to 12 and the filled d shell of groups 13 and 14. It isn't extrapolated to a complete basis.", "shared_terms": "Every method's value includes the same spin–orbit shift, from two-component X2C with Boettger's screening, in a split-valence basis, with 30% exact and 70% non-collinear Slater exchange, whose spin part is scaled where a transition metal's spin would otherwise change. In tests that scaling itself lowered a state by up to 0.14 eV (2% of an ionisation energy), and which states had it isn't recorded. The shift can also miss much of a degenerate level's lowering, which matters most in small radicals of heavy metals. Adiabatic values and thresholds are for 0 K, with the same unscaled zero-point energies. Vertical ones have none. An affinity is positive where the anion lies below the neutral.", "neutrals_whose_search_was_refined_in_PBE0-D3(BJ)_in_dft": ["RuF3", "OH"]}, "checks_against_measurements": ["On 24 measured vertical ionisation energies of transition metals' compounds (d⁰ and d¹⁰ halides and oxides, metallocenes and two carbonyls), ωB97M-V is off by a mean of 0.22 eV (2.3%), which passes the limit of 5% that was set beforehand, as do its trends. It had no case like this one, so this counts as unchecked.", "On 23 measured adiabatic ionisation energies of transition metals' compounds (small oxides, carbonyls, Cp compounds and three monofluorides), ωB97M-V is off by a mean of 0.22 eV (2.9%), which passes the limit of 5% that was set beforehand, as do its trends. It had no case like this one, so this counts as unchecked.", "On 36 measured adiabatic electron affinities of transition metals' compounds (mostly oxides and carbonyls, with only two halides), ωB97M-V is off by a mean of 0.20 eV (9.8%), which passes the limit of 12% that was set beforehand, as do its trends. It had no case like this one, so this counts as unchecked.", "On 14 measured vertical detachment energies (two thirds of them of metal halides' closed-shell anions), ωB97M-V is off by a mean of 0.13 eV (2.7%), but that is too few to judge. It gave no value for 1 more. Its mean signed error is -2.0%, and its largest is 0.22 eV. Its differences between related molecules are 17% off, and 5 of the 5 that are clearly not zero have the right sign. The other methods' mean errors are PBE0-D3(BJ) 11.1% on 14, r²SCAN-D4 15.0% on 14, B2GP-PLYP-D3(BJ) 5.4% on 14, CCSD(T) 1.2% on 14.", "On 16 measured thresholds of dissociative ionisation (of halomethanes, three hydrides and three carbonyls), ωB97M-V is off by a mean of 0.25 eV (2.1%), which passes the limit of 3% that was set beforehand, as do its trends. It had no case like this one, so this counts as unchecked.", "Vertical affinities and the other thresholds have no check of their own."], "check_of_the_search": "120 of these molecules, of up to 25 atoms, were drawn at random and calculated again from other starts, with twice the search. Of 63 main-group ones, 59 kept their ionisation energies and adiabatic affinity within 0.05 eV (about 0.5% of an ionisation energy), and in 1 a value changed by over 0.2 eV or only one search found the ion. Of 57 with a transition metal, 54 kept their ionisation energies and adiabatic affinity within 0.05 eV (about 0.5% of an ionisation energy), and in none a value changed by over 0.2 eV or only one search found the ion.", "check_in_a_second_code": "Psi4 1.11 repeated ωB97M-V's single points for 56 small molecules drawn at random, from its own first guess and with no search for the electronic state. Of 99 adiabatic ionisation energies and affinities, 88 agree within 0.02 eV (about 0.2% of an ionisation energy, or 1% of an affinity), and 9 differ by over 0.1 eV. In 8 of those Psi4's total energies are the higher, as they would be if it stopped in a higher state. The median difference is 0.3 meV. ", "doubts": ["Some of these results are doubtful; see the notes after them."], "ionisation": {"vertical_ionisation_energy": {"eV": {"ωB97M-V": 11.86, "PBE0-D3(BJ)": 11.68, "r²SCAN-D4": 11.27, "B2GP-PLYP-D3(BJ)": 12.08, "CCSD(T)": 11.86}, "agreement": "They agree on its sign, and span 0.81 eV (7% of ωB97M-V's).", "of_which_eV": {"spin–orbit": 0.0}}, "adiabatic_ionisation_energy": {"eV": {"ωB97M-V": 10.54, "PBE0-D3(BJ)": 10.55, "r²SCAN-D4": 10.34, "B2GP-PLYP-D3(BJ)": 10.39, "CCSD(T)": 10.61}, "agreement": "They agree on its sign, and span 0.27 eV (3% of ωB97M-V's).", "of_which_eV": {"zero-point": 0.04, "spin–orbit": -0.01}}, "the_ion's_relaxation_from_the_neutral's_structure_in_ωB97M-V_eV": -1.36, "the_orbital_that_is_emptied_in_ωB97M-V": {"percent_on": {"O 2p": 73, "Ru 4d": 21, "F 2p": 5}, "rms_radius_Å": 1.3, "without_that_electron_it_is_a": "quartet"}}, "attachment": {"vertical_electron_affinity": {"eV": {"ωB97M-V": 3.79, "PBE0-D3(BJ)": 3.5, "r²SCAN-D4": 3.24, "B2GP-PLYP-D3(BJ)": 3.63, "CCSD(T)": 3.73}, "agreement": "They agree on its sign, and span 0.55 eV (15% of ωB97M-V's).", "of_which_eV": {"spin–orbit": -0.01}}, "adiabatic_electron_affinity": {"eV": {"ωB97M-V": 4.14, "PBE0-D3(BJ)": 3.81, "r²SCAN-D4": 3.61, "B2GP-PLYP-D3(BJ)": 3.97, "CCSD(T)": 4.07}, "agreement": "They agree on its sign, and span 0.53 eV (13% of ωB97M-V's).", "of_which_eV": {"zero-point": 0.03, "spin–orbit": 0.0}}, "anion's_vertical_detachment_energy": {"eV": {"ωB97M-V": 4.29, "PBE0-D3(BJ)": 3.95, "r²SCAN-D4": 3.67, "B2GP-PLYP-D3(BJ)": 4.08, "CCSD(T)": 4.19}, "agreement": "They agree on its sign, and span 0.62 eV (14% of ωB97M-V's).", "of_which_eV": {"spin–orbit": 0.0}}, "the_ion's_relaxation_from_the_neutral's_structure_in_ωB97M-V_eV": -0.32, "the_extra_electron's_orbital_in_the_relaxed_anion_in_ωB97M-V": {"percent_on": {"Ru 4d": 77, "Ru 5s": 14, "F 2p": 5}, "rms_radius_Å": 1.2, "without_that_electron_it_is_a": "quintet"}}, "breaking": {"a_threshold_is": "The least energy that an electron has to bring, for two parts at rest in their lowest forms. An ion can appear later than that, since no barrier or rate of breaking is calculated, and attachment happens only at the molecule's resonances, which aren't calculated either. A negative threshold means that the step gives out energy. To break a bond into neutrals or an ion pair, an electron usually has to excite the molecule first, which can take several eV more than the energy given. Only the breaks that are listed were calculated, and another, such as one within a ligand or the loss of H2 or HX, may need less.", "breaks": [{"parts": [{"species": "RuF2(OH)", "name": "difluoro(hydroxo)ruthenium", "spins": {"RuF2(OH)": "quartet", "RuF2(OH)⁺": "triplet", "RuF2(OH)⁻": "quintet"}, "in_ωB97M-V_eV": {"adiabatic ionisation energy": 9.8, "adiabatic electron affinity": 2.42}}, {"species": "F", "name": "fluorine atom", "spins": {"F": "doublet", "F⁺": "triplet", "F⁻": "singlet"}, "in_ωB97M-V_eV": {"adiabatic ionisation energy": 17.43, "adiabatic electron affinity": 3.34}}], "thresholds": [{"bond dissociation energy at 0 K": "RuF3(OH) → RuF2(OH) + F", "eV": {"ωB97M-V": 3.31, "PBE0-D3(BJ)": 3.47, "r²SCAN-D4": 3.94, "B2GP-PLYP-D3(BJ)": 3.47, "CCSD(T)": 3.5}, "agreement": "They agree on its sign, and span 0.63 eV (19% of ωB97M-V's).", "of_which_eV": {"zero-point": -0.09, "spin–orbit": -0.01}}, {"dissociative ionisation": "e⁻ + RuF3(OH) → RuF2(OH)⁺ + F + 2 e⁻", "eV": {"ωB97M-V": 13.11, "PBE0-D3(BJ)": 13.15, "r²SCAN-D4": 13.37, "B2GP-PLYP-D3(BJ)": 13.1, "CCSD(T)": 13.25}, "agreement": "They agree on its sign, and span 0.27 eV (2% of ωB97M-V's).", "of_which_eV": {"zero-point": -0.05, "spin–orbit": -0.02}, "dissociation_energy_of_RuF3(OH)⁺_into_these_in_ωB97M-V_eV": 2.57}, {"dissociative ionisation": "e⁻ + RuF3(OH) → RuF2(OH) + F⁺ + 2 e⁻", "eV": {"ωB97M-V": 20.74, "PBE0-D3(BJ)": 20.9, "r²SCAN-D4": 21.46, "B2GP-PLYP-D3(BJ)": 20.84, "CCSD(T)": 20.82}, "agreement": "They agree on its sign, and span 0.72 eV (3% of ωB97M-V's).", "of_which_eV": {"zero-point": -0.09, "spin–orbit": -0.01}, "dissociation_energy_of_RuF3(OH)⁺_into_these_in_ωB97M-V_eV": 10.2}, {"dissociative attachment": "e⁻ + RuF3(OH) → RuF2(OH)⁻ + F", "eV": {"ωB97M-V": 0.89, "PBE0-D3(BJ)": 1.24, "r²SCAN-D4": 1.8, "B2GP-PLYP-D3(BJ)": 1.05, "CCSD(T)": 0.98}, "agreement": "They agree on its sign, and span 0.91 eV (102% of ωB97M-V's).", "of_which_eV": {"zero-point": -0.14, "spin–orbit": 0.0}, "dissociation_energy_of_RuF3(OH)⁻_into_these_in_ωB97M-V_eV": 5.03}, {"dissociative attachment": "e⁻ + RuF3(OH) → RuF2(OH) + F⁻", "eV": {"ωB97M-V": -0.03, "PBE0-D3(BJ)": 0.25, "r²SCAN-D4": 0.65, "B2GP-PLYP-D3(BJ)": 0.11, "CCSD(T)": 0.16}, "agreement": "They leave its sign open, as one is within 0.05 eV of zero, and span 0.68 eV.", "of_which_eV": {"zero-point": -0.09, "spin–orbit": -0.01}, "dissociation_energy_of_RuF3(OH)⁻_into_these_in_ωB97M-V_eV": 4.11}, {"ion pair": "e⁻ + RuF3(OH) → RuF2(OH)⁺ + F⁻ + e⁻", "eV": {"ωB97M-V": 9.77, "PBE0-D3(BJ)": 9.93, "r²SCAN-D4": 10.09, "B2GP-PLYP-D3(BJ)": 9.75, "CCSD(T)": 9.91}, "agreement": "They agree on its sign, and span 0.34 eV (3% of ωB97M-V's).", "of_which_eV": {"zero-point": -0.05, "spin–orbit": -0.01}}]}, {"parts": [{"species": "RuF3", "name": "ruthenium trifluoride", "spins": {"RuF3": "quartet", "RuF3⁺": "triplet", "RuF3⁻": "quintet"}, "in_ωB97M-V_eV": {"adiabatic ionisation energy": 10.71, "adiabatic electron affinity": 2.99}}, {"species": "OH", "name": "hydroxyl radical", "spins": {"OH": "doublet", "OH⁺": "triplet", "OH⁻": "singlet"}, "in_ωB97M-V_eV": {"adiabatic ionisation energy": 12.98, "adiabatic electron affinity": 1.7}}], "thresholds": [{"bond dissociation energy at 0 K": "RuF3(OH) → RuF3 + OH", "eV": {"ωB97M-V": 2.52, "PBE0-D3(BJ)": 2.73, "r²SCAN-D4": 3.13, "B2GP-PLYP-D3(BJ)": 2.75, "CCSD(T)": 2.79}, "agreement": "They agree on its sign, and span 0.61 eV (24% of ωB97M-V's).", "of_which_eV": {"zero-point": -0.17, "spin–orbit": -0.02}}, {"dissociative ionisation": "e⁻ + RuF3(OH) → RuF3⁺ + OH + 2 e⁻", "eV": {"ωB97M-V": 13.24, "PBE0-D3(BJ)": 13.33, "r²SCAN-D4": 13.47, "B2GP-PLYP-D3(BJ)": 13.34, "CCSD(T)": 13.49}, "agreement": "They agree on its sign, and span 0.25 eV (2% of ωB97M-V's).", "of_which_eV": {"zero-point": -0.15, "spin–orbit": -0.09}, "dissociation_energy_of_RuF3(OH)⁺_into_these_in_ωB97M-V_eV": 2.7}, {"dissociative ionisation": "e⁻ + RuF3(OH) → RuF3 + OH⁺ + 2 e⁻", "eV": {"ωB97M-V": 15.5, "PBE0-D3(BJ)": 15.68, "r²SCAN-D4": 16.12, "B2GP-PLYP-D3(BJ)": 15.68, "CCSD(T)": 15.72}, "agreement": "They agree on its sign, and span 0.62 eV (4% of ωB97M-V's).", "of_which_eV": {"zero-point": -0.21, "spin–orbit": -0.02}, "dissociation_energy_of_RuF3(OH)⁺_into_these_in_ωB97M-V_eV": 4.96}, {"dissociative attachment": "e⁻ + RuF3(OH) → RuF3⁻ + OH", "eV": {"ωB97M-V": -0.47, "PBE0-D3(BJ)": -0.06, "r²SCAN-D4": 0.46, "B2GP-PLYP-D3(BJ)": -0.27, "CCSD(T)": -0.32}, "agreement": "They disagree on its sign, and span 0.93 eV (198% of ωB97M-V's).", "of_which_eV": {"zero-point": -0.22, "spin–orbit": 0.0}, "dissociation_energy_of_RuF3(OH)⁻_into_these_in_ωB97M-V_eV": 3.67}, {"dissociative attachment": "e⁻ + RuF3(OH) → RuF3 + OH⁻", "eV": {"ωB97M-V": 0.82, "PBE0-D3(BJ)": 1.15, "r²SCAN-D4": 1.52, "B2GP-PLYP-D3(BJ)": 1.02, "CCSD(T)": 1.01}, "agreement": "They agree on its sign, and span 0.70 eV (85% of ωB97M-V's).", "of_which_eV": {"zero-point": -0.16, "spin–orbit": -0.02}, "dissociation_energy_of_RuF3(OH)⁻_into_these_in_ωB97M-V_eV": 4.96}, {"ion pair": "e⁻ + RuF3(OH) → RuF3⁺ + OH⁻ + e⁻", "eV": {"ωB97M-V": 11.53, "PBE0-D3(BJ)": 11.75, "r²SCAN-D4": 11.85, "B2GP-PLYP-D3(BJ)": 11.61, "CCSD(T)": 11.71}, "agreement": "They agree on its sign, and span 0.32 eV (3% of ωB97M-V's).", "of_which_eV": {"zero-point": -0.15, "spin–orbit": -0.09}}]}], "notes": ["In ωB97M-V the lowest dissociative ionisation here is e⁻ + RuF3(OH) → RuF2(OH)⁺ + F + 2 e⁻, at 13.11 eV. It's the lowest in the other methods too.", "In ωB97M-V the lowest dissociative attachment here is e⁻ + RuF3(OH) → RuF3⁻ + OH, at -0.47 eV. It's the lowest in the other methods too."]}, "structures": [{"species": "RuF3(OH)", "spin": "quintet", "⟨S²⟩_in_ωB97M-V": 6.01, "spins_relaxed": ["singlet", "triplet", "quintet"], "electronic_energies_of_other_low_spins_over_this_one_eV": {"singlet": {"ωB97M-V": 0.11, "PBE0-D3(BJ)": 0.44, "r²SCAN-D4": 0.62, "B2GP-PLYP-D3(BJ)": 0.31}, "triplet": {"ωB97M-V": 0.22, "PBE0-D3(BJ)": 0.39, "r²SCAN-D4": 0.49, "B2GP-PLYP-D3(BJ)": 0.37}}, "starts_relaxed": {"by the learned potential": 78, "by DFT": 15}, "in_ωB97X-D3(BJ)": {"parts": [{"part": "Ru", "count": 1, "Hirshfeld_charge_e": 0.94, "Hirshfeld_spin": 3.05}, {"part": "F", "count": 1, "distances_Å": {"Ru–F": 1.836}, "Hirshfeld_charge_e": -0.25, "Hirshfeld_spin": 0.23}, {"part": "F", "count": 2, "distances_Å": {"Ru–F": 1.857}, "Hirshfeld_charge_e": -0.28, "Hirshfeld_spin": 0.2}, {"part": "OH", "count": 1, "distances_Å": {"Ru–O": 1.862}, "Hirshfeld_charge_e": -0.13, "Hirshfeld_spin": 0.33}], "angles_degrees": {"F–Ru–F": [91, 92, 167], "F–Ru–O": [89, 91, 165]}, "zero_point_energy_eV": 0.554, "harmonic_wavenumbers_cm⁻¹": "68 177 237 249 275 521 626 681 703 728 860 3813", "atoms_Å": "Ru 0.000 0.000 0.000; F -0.998 1.227 -0.932; F -1.011 0.246 1.539; F 1.293 -0.930 0.945; O 0.741 -0.630 -1.588; H 1.443 -1.283 -1.458"}}, {"species": "RuF3(OH)⁺", "spin": "doublet", "⟨S²⟩_in_ωB97M-V": 0.75, "spins_relaxed": ["doublet", "quartet", "sextet"], "electronic_energies_of_other_low_spins_over_this_one_eV": {"quartet": {"ωB97M-V": 0.38, "PBE0-D3(BJ)": 0.23, "r²SCAN-D4": 0.13, "B2GP-PLYP-D3(BJ)": 0.33}}, "starts_relaxed": {"by the learned potential": 32, "by DFT": 16}, "in_ωB97X-D3(BJ)": {"parts": [{"part": "Ru", "count": 1, "Hirshfeld_charge_e": 1.17, "Hirshfeld_spin": 0.7}, {"part": "F", "count": 2, "distances_Å": {"Ru–F": 1.751}, "Hirshfeld_charge_e": -0.08, "Hirshfeld_spin": 0.09}, {"part": "F", "count": 1, "distances_Å": {"Ru–F": 1.799}, "Hirshfeld_charge_e": -0.12, "Hirshfeld_spin": 0.1}, {"part": "OH", "count": 1, "distances_Å": {"Ru–O": 1.762}, "Hirshfeld_charge_e": 0.11, "Hirshfeld_spin": 0.02}], "angles_degrees": {"F–Ru–F": [100, 132], "F–Ru–O": [93, 111]}, "zero_point_energy_eV": 0.591, "harmonic_wavenumbers_cm⁻¹": "160 176 189 207 218 674 755 787 821 860 1114 3577", "atoms_Å": "Ru 0.000 0.000 0.000; F -1.218 1.143 -0.527; F -0.939 -0.909 1.236; F 1.509 0.209 0.863; O 0.088 -1.377 -1.095; H -0.367 -2.179 -0.746"}}, {"species": "RuF3(OH)⁻", "spin": "quartet", "⟨S²⟩_in_ωB97M-V": 3.76, "spins_relaxed": ["doublet", "quartet", "sextet"], "starts_relaxed": {"by the learned potential": 72, "by DFT": 19}, "in_ωB97X-D3(BJ)": {"parts": [{"part": "Ru", "count": 1, "Hirshfeld_charge_e": 0.48, "Hirshfeld_spin": 2.47}, {"part": "F", "count": 1, "distances_Å": {"Ru–F": 1.892}, "Hirshfeld_charge_e": -0.37, "Hirshfeld_spin": 0.13}, {"part": "F", "count": 2, "distances_Å": {"Ru–F": 1.916}, "Hirshfeld_charge_e": -0.4, "Hirshfeld_spin": 0.12}, {"part": "OH", "count": 1, "distances_Å": {"Ru–O": 1.917}, "Hirshfeld_charge_e": -0.33, "Hirshfeld_spin": 0.16}], "angles_degrees": {"F–Ru–F": [91, 178], "F–Ru–O": [87, 91, 178]}, "zero_point_energy_eV": 0.527, "harmonic_wavenumbers_cm⁻¹": "116 194 222 233 251 432 513 579 598 635 863 3864", "atoms_Å": "Ru 0.000 0.000 0.000; F -1.094 1.079 -1.105; F -1.092 0.399 1.522; F 1.143 -1.103 1.067; O 1.122 -0.428 -1.494; H 1.816 -1.013 -1.173"}}], "notes_on_the_results": {"doubts": ["The singlet of RuF3(OH) lies too close to its quintet to be sure of its spin.", "The triplet of RuF2(OH)⁻ lies too close to its quintet to be sure of its spin.", "The methods disagree on the spin of RuF3⁺: the quintet is lower in PBE0-D3(BJ) and r²SCAN-D4, by up to 0.10 eV. The relaxed RuF3⁺ is taken as the triplet in every method.", "In ωB97M-V, RuF3(OH)⁺ at the neutral's structure is a mixture of spins (⟨S²⟩ is 4.24, against 3.75 for a pure quartet), and no energy is corrected for that."]}, "run_times": ["search over shapes, conformers and spins, with the learned potential OrbMol-v2, 2 runs (5 to 6 atoms): 37 to 41 s each on 4 vCPUs (AMD EPYC, Intel Xeon).", "ωB97X-D3(BJ) relaxations of a neutral species, with its vibrations, and its single points in four functionals and with spin–orbit coupling, and its ions at that structure, its Hartree–Fock orbitals and its dipole in small fields, in PySCF, 5 runs (1 to 6 atoms): 14 to 1,714 s each on 4 vCPUs (AMD EPYC).", "CCSD(T) in a quadruple-zeta basis, in PySCF, 18 runs (4 to 6 atoms): 284 to 1,884 s each on 16 vCPUs (AMD EPYC, Intel Xeon).", "search over the ions' shapes, conformers and spins, with the learned potential OrbMol-v2, 3 runs (4 to 6 atoms): 33 to 58 s each on 4 vCPUs (AMD EPYC, Intel Xeon).", "ωB97X-D3(BJ) relaxations of a cation, with its vibrations, and its single points in four functionals and with spin–orbit coupling, in PySCF, 5 runs (1 to 6 atoms): 10 to 1,998 s each on 4 vCPUs (AMD EPYC).", "ωB97X-D3(BJ) relaxations of an anion, with its vibrations, and its single points in four functionals and with spin–orbit coupling, in PySCF, 5 runs (1 to 6 atoms): 13 to 1,606 s each on 4 vCPUs (AMD EPYC).", "CCSD(T) in a quadruple-zeta basis, in PySCF, 6 runs (1 to 2 atoms): 7 to 8 s each on 4 vCPUs (AMD EPYC)."]}